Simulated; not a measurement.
{"formula": "CsNaAgF6", "space_group": "C2", "property": "orbital make-up of the electronic states", "method": {"name": "r²SCAN, with Löwdin's projections of the states", "program": "our DFT code", "known_error": "In our tests on 61 crystals, our DFT code and VASP agreed within 0.05 eV on a centre and 1 point on a share nine times in ten, but another choice of orbitals often changes a share by 10 to 60% of itself, and typically moves a centre by 0.1 eV, or by 0.3 for an early metal's d and 0.7 for a metal's p."}, "notes": ["Our DFT code projects the states on free atoms' orbitals, made orthogonal by Löwdin's method, and our own script averages over energy, so counts and shares are approximate.", "A shell's centre is the mean energy of the middle 80% of its filled states, over all its element's atoms, and its marks are the means around their 10% and 90% points. Its count includes its share of the bonds, so a formally empty shell has one too.", "What a shell has below the lowest energy that is counted, as in the 2s bands of N, O and F, is left out, so its count can be short.", "Energies are from the valence-band top, and states are counted down to −12 eV, or −17 for Cs 5p. A shell may have gaps between its marks, so its centre is a mean and needn't be a level. Weight in a distant band can pull a mark far out, and the centre too.", "The shares of the highest filled and the lowest empty state are means over any states that are degenerate with them. Those within 0.3 eV can differ, since a flatter band nearby can outweigh that state.", "The rest of the states lies in shells that aren't named, such as most elements' outer s, or in no orbital, as between the atoms. Most metals' empty p shells aren't projected on, so their neighbours' counts and shares take in part of that weight.", "The empty d shell of Cs isn't projected on, so the other atoms' shares take in part of that weight.", "These states are calculated without spin–orbit coupling, which would split Cs 5p.", "The remaining notes are on the crystal's structure and ground state.", "r²SCAN can choose the wrong magnetic order, or give one to a crystal that really has none."], "caution": "The crystal's structure or ground state is in some doubt; see the notes after the results.", "values": {"filled_shells": {"Cs 5p": {"electrons_per_atom": 6.0, "centre_eV": -5.07, "lower_mark_eV": -5.5, "upper_mark_eV": -3.9}, "Ag 4d": {"electrons_per_atom": 8.6, "centre_eV": -4.88, "lower_mark_eV": -6.6, "upper_mark_eV": -1.4}, "F 2p": {"electrons_per_atom": 5.6, "centre_eV": -2.42, "lower_mark_eV": -5.0, "upper_mark_eV": -1.3}}, "shares_within_0.3_eV_of_the_valence_band_top_percent": {"F 2p": 64, "Ag 4d": 33, "the rest": 3}, "shares_within_0.3_eV_of_the_conduction_band_bottom_percent": {"F 2p": 58, "Ag 4d": 39, "the rest": 3}, "shares_of_the_highest_filled_state_percent": {"F 2p": 65, "Ag 4d": 33, "the rest": 2}, "shares_of_the_lowest_empty_state_percent": {"F 2p": 58, "Ag 4d": 39, "the rest": 3}, "other_spins_edge_below_the_valence_band_top_eV": 0.98, "other_spins_edge_above_the_conduction_band_bottom_eV": 0.3, "top_and_bottom_have_opposite_spins": false}, "structure": {"cell": {"a": 5.901, "b": 9.648, "c": 6.382, "beta": 91.42}, "sites": [["Cs", "2a", 0, 0, 0], ["Na", "2b", 0, 0.6747, 0.5], ["Ag", "2b", 0, 0.3303, 0.5], ["F", "4c", 0.1387, 0.4751, 0.6662], ["F", "4c", 0.1563, 0.1918, 0.6668], ["F", "4c", 0.2212, 0.8169, 0.6976]], "relaxed_in": "r²SCAN", "starting_structure": "a calculated one from the Alexandria database"}, "ground_state": {"method": "r²SCAN", "program": "our DFT code", "energy_above_hull_meV_per_atom": 31, "magnetic_order": "ferromagnetic", "kind_of_order_is_decided_in_this_method": false}, "repeats": [{"of": "the analysis of the shells", "report": ["Our own script projected VASP's r²SCAN states of our DFT code's structure on free atoms' orbitals, made orthogonal by Löwdin's method, so counts and shares are approximate.", "Filled states per atom, of the shells that this analysis covers, with their centre, and in brackets their mean energies around the 10% and the 90% mark: Cs 5p, 6.0 electrons at −5.05 eV (−5.50 to −3.85); Ag 4d, 8.6 electrons at −4.85 eV (−6.59 to −1.35); F 2p, 5.6 electrons at −2.40 eV (−4.96 to −1.25).", "Energies are from the valence-band top, and states are counted down to −12 eV, or −17 for Cs 5p. A shell may have gaps between its marks, and a little weight in a distant band can pull either one far out.", "The highest energy at which Cs 5p holds most of the states is −4.75 eV, and the next band begins 0.30 eV above that."]}, {"of": "the analysis of the band edges", "report": ["Our own script projected VASP's r²SCAN states of our DFT code's structure on free atoms' orbitals, made orthogonal by Löwdin's method, so counts and shares are approximate.", "States within 0.3 eV of the valence-band top: 64% F 2p, 33% Ag 4d and 3% in other orbitals. The highest filled state itself is 64% F 2p, 33% Ag 4d and 3% in other orbitals.", "States within 0.3 eV of the conduction-band bottom: 57% F 2p, 39% Ag 4d and 3% in other orbitals. The lowest empty state itself is 57% F 2p, 40% Ag 4d and 3% in other orbitals.", "The analysis covers only Ag 4d and F 2p, so any other shell, such as the s of Cs, Na and Ag, counts among the other orbitals, however large its part.", "The other spin's edge lies 0.96 eV below the top and 0.30 eV above the bottom. The top and the bottom have the same spin."]}], "notes_on_the_results": {"notes": ["The highest energy at which Cs 5p holds most of the states is −4.76 eV, and the next band begins 0.30 eV above that.", "The remaining notes are on the crystal's structure and ground state.", "The magnetic order is undecided, since the lowest states are too close to rank with confidence.", "The gap depends on the order: in r²SCAN and on the same k-points, another state, with opposed spins and no net moment, has a gap that is 0.06 eV wider.", "Without a U, the gap in r²SCAN of a compound with moments on an open d shell can be several times too narrow."]}, "run_times": {"this_property": ["Our DFT code, r²SCAN single point with density of states (9 atoms, 180 k-points, 1,089-point k-mesh for the density of states, spin-polarised): 69 s on 16 vCPUs (Intel Xeon)."]}}